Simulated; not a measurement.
{"formula": "LiTcO4·3H2O", "space_group": "P6_3mc", "property": "Seebeck coefficient against doping and temperature", "of": {"carriers": "holes"}, "method": {"name": "Boltzmann equation at a constant relaxation time, on HSE06's bands with spin–orbit coupling", "program": "The DFT code and BoltzTraP2 26.3.1", "known_error": "In our only tests with gaps over 1 eV in r²SCAN, on three oxides and TiCoSb, whose gaps reach 2.2 eV, it fell short of all 14 measured coefficients, typically by a third. Our tests had bands that were fitted to HSE06's levels at fewer k-points."}, "notes": ["Each mass is that of one parabolic band with as many holes and the same conductivity or Seebeck coefficient.", "The values without an axis are for grains of all orientations side by side.", "While one sign of carrier conducts, the coefficient depends on how the relaxation time changes with energy, and not on its length. The second set of values has scattering in proportion to the density of states, which in doped crystals missed measurements by more, nearly always falling short, and sometimes had the wrong sign.", "Doping only moves the Fermi level in the static crystal's bands, which is crude at 10²¹ per cm³. Phonon drag and polarons are left out, and whether the crystal can be so doped or so heated isn't calculated.", "The remaining notes are on the crystal's structure and ground state.", "The gap in r²SCAN+rVV10 is typically 20 to 30% too narrow, by our tests."], "caution": "Some of these results are doubtful; see the notes after them.", "values": {"net_doping_per_cm3": [1e+18, 1e+19, 1e+20, 1e+21], "seebeck_coefficient_microvolt_per_K": {"300 K": [852, 654, 455, 252], "600 K": [870, 671, 472, 270], "900 K": [888, 689, 490, 290]}, "seebeck_coefficient_with_scattering_by_density_of_states_microvolt_per_K": {"300 K": [865, 666, 467, 261], "600 K": [871, 673, 474, 271], "900 K": [884, 686, 487, 286]}, "seebeck_coefficient_by_axis_microvolt_per_K": {"a": {"300 K": [839, 641, 442, 239], "600 K": [866, 668, 469, 268], "900 K": [899, 700, 502, 303]}, "c": {"300 K": [857, 659, 460, 256], "600 K": [871, 672, 473, 271], "900 K": [884, 685, 486, null]}}, "conductivity_over_relaxation_time_1e18_per_ohm_m_s": {"300 K": [0.0018, 0.018, 0.18, 1.9], "600 K": [0.0019, 0.019, 0.19, 1.9], "900 K": [0.0017, 0.017, 0.17, 1.7]}, "conductivity_over_relaxation_time_by_axis_1e18_per_ohm_m_s": {"a": {"300 K": [0.00073, 0.0073, 0.073, 0.75], "600 K": [0.0007, 0.007, 0.07, 0.69], "900 K": [0.00065, 0.0065, 0.065, 0.64]}, "c": {"300 K": [0.0039, 0.039, 0.39, 4.1], "600 K": [0.0042, 0.042, 0.42, 4.2], "900 K": [0.0038, 0.038, 0.38, null]}}, "fermi_level_below_the_valence_band_top_eV": {"300 K": [-0.2, -0.14, -0.08, -0.02], "600 K": [-0.43, -0.31, -0.19, -0.07], "900 K": [-0.68, -0.5, -0.32, -0.13]}, "conductivity_mass_in_electron_masses": {"300 K": [16, 16, 16, 15], "600 K": [15, 15, 15, 15], "900 K": [17, 17, 17, 17]}, "seebeck_mass_in_electron_masses": {"300 K": [16, 16, 16, 15], "600 K": [null, null, null, null], "900 K": [null, null, null, null]}, "highest_power_factor_over_relaxation_time_1e10_W_per_m_K2_s": {"300 K": 12, "600 K": null, "900 K": null}, "doping_at_that_power_factor_per_cm3": {"300 K": 1e+21, "600 K": null, "900 K": null}, "seebeck_coefficient_at_that_power_factor_microvolt_per_K": {"300 K": 252, "600 K": null, "900 K": null}, "gap_of_these_bands_eV": 5.04}, "structure": {"cell": {"a": 7.782, "c": 5.3}, "sites": [["Li", "2a", 0, 0, 0], ["Tc", "2b", "1/3", "2/3", 0.2021], ["O", "2b", "1/3", "2/3", 0.8808], ["O", "6c", 0.1216, 0.8784, 0.7498], ["O", "6c", 0.454, 0.546, 0.3062], ["H", "12d", 0.0667, 0.3314, 0.7543]], "relaxed_in": "r²SCAN+rVV10", "starting_structure": "a calculated one from the Materials Project"}, "ground_state": {"method": "r²SCAN+rVV10", "program": "dft", "energy_above_hull_meV_per_atom": 0, "magnetic_order": "none"}, "notes_on_the_results": {"notes": ["The holes are so heavy that they may hop rather than move in bands, which the calculation assumes.", "HSE06's levels were calculated at every k-point. A rough fit to them, from r²SCAN's bands, served only to choose the first of those k-points.", "The bands have a gap of 5.04 eV, against a gap of 3.94 eV in r²SCAN with spin–orbit coupling.", "Within 0.3 eV of their top, the valence bands have maxima at Γ (one valley, shared by 2 bands), at Γ (one valley, 0.16 eV lower), at a point near k = (0.33, 0.33, 0.28) (4 valleys, 0.18 eV lower), at K (2 valleys, 0.19 eV lower) and further off at other points. Here k is in the reciprocal axes of the conventional cell. Valleys with a barrier of under 15 meV between them count as one. Where two bands cross, the interpolation can make the crossing look like a valley.", "The sums count the calculated bands' states within 1.2 eV of the band edges, with BoltzTraP2's limit on the Fermi function's argument (fd._FD_XMAX) set to 60. For the second set, our script finds the mean squared velocity at each energy in bins of 0.005 meV, on up to eight randomly shifted k-meshes.", "BoltzTraP2 interpolated the bands from 30 k-points that symmetry leaves distinct, and misses further points near the edges by about 3 meV. As a check, the sums were repeated with those further points in the interpolation, with other random shifts. That changes the given tables of Seebeck coefficients and conductivities by 10% or less, with a coefficient's size taken as at least 86 μV/K and at most 500. Any that it changes by over 10%, or doesn't give, is null, as is an axis's coefficient wherever its conductivity is. So is any mass or power factor that rests on one, or itself changes by over 10%, or whose best doping isn't settled.", "The highest power factor is sought among the dopings of 10¹⁷ to 10²¹ per cm³ that give the coefficient the carriers' own sign, and leave the Fermi level within 0.5 eV of the gap. At 300 K it is still rising at one of those limits."]}, "run_times": {"this_property": ["r²SCAN single point, 2 runs (30 atoms): 9 s (45 k-points) and 19 s (175 k-points) on 4 vCPUs (AMD EPYC).", "r²SCAN single point with band energies, 2 runs (30 atoms, 45 k-points): 9 s (bands at 44 k-points) and 9 s (bands at 23 k-points) on 16 vCPUs (AMD EPYC).", "r²SCAN+SOC single point with band energies, 5 runs (30 atoms, 45 k-points): from 15 s (bands at 5 k-points) to 34 s (bands at 40 k-points) on 16 vCPUs (AMD EPYC), summing to 1.8 min.", "Gaussian-process model of a hybrid's correction to the bands, 5 runs: 1 to 3 s each on 4 vCPUs, summing to 8 s.", "HSE06+SOC single point with band energies, 6 runs (30 atoms, 36 k-points, light settings): from 1.8 min (bands at 1 k-point) to 4.0 min (bands at 6 k-points) on 32 vCPUs (AMD EPYC), summing to 20 min.", "HSE06+SOC single point with band energies, 2 runs (30 atoms, 36 k-points, light settings): 10 min (bands at 36 k-points) and 12 min (bands at 35 k-points) on 32 vCPUs (Intel Xeon).", "BoltzTraP2, band interpolation and Boltzmann transport, 2 runs (30 atoms, 40 bands): 96 s (30 irreducible k-points) and 1.9 min (66 irreducible k-points) on 4 vCPUs (Intel Xeon).", "BoltzTraP2, band interpolation and search for valleys (30 atoms, 40 bands, 30 irreducible k-points): 5 s on 4 vCPUs (Intel Xeon).", "Together these used 23 vCPU-hours."]}}